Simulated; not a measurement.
{"formula": "TbMg2", "space_group": "P6_3/mmc", "property": "plasma frequency and Fermi velocity", "method": {"name": "r²SCAN", "program": "Our DFT code and BoltzTraP2 26.3.1", "known_error": "In our tests on 28 metals, its plasma frequencies missed the measured ones by 13% in the median and were mostly too high, most of all in the magnets Fe and FeSn, at 1.7 and 2.6 times the measured."}, "notes": ["BoltzTraP2 interpolated the bands from 910 irreducible k-points. The sums over the Fermi surface are at 300 K, without spin–orbit coupling. The plasma frequency is Drude's, unscreened. All electrons are taken to have one mean free path λ, which isn't calculated. Correlations that make electrons heavier are left out.", "The remaining notes are on the crystal's structure and ground state.", "Tb is calculated as trivalent, with its 4f electrons held in the core, so their moment and levels are left out. Its PAW file is pslibrary's, regenerated with an added f projector that was set by agreement with VASP."], "structure": {"cell": {"a": 6.052, "c": 9.829}, "sites": [["Tb", "4f", "1/3", "2/3", 0.0655], ["Mg", "2a", 0, 0, 0], ["Mg", "6h", 0.829, 0.658, 0.25]], "relaxed_in": "r²SCAN", "starting_structure": "a measured one from the Crystallography Open Database"}, "values": {"plasma_frequency_eV": 3.11, "rms_fermi_velocity_1e5_m_per_s": 3.19, "resistivity_times_mean_free_path_1e-16_ohm_m2": 17.3, "lowest_plasma_frequency_eV": 2.86, "highest_plasma_frequency_eV": 3.23, "resistivity_times_mean_free_path_along_best_axis_1e-16_ohm_m2": 16.2, "resistivity_times_mean_free_path_along_worst_axis_1e-16_ohm_m2": 19.7}, "ground_state": {"method": "r²SCAN", "program": "our DFT code", "energy_above_hull_meV_per_atom": 5, "magnetic_order_without_4f_moments": "none"}, "notes_on_the_results": {"notes": ["The plasma frequency is 3.23 eV in the ab plane and 2.86 along c, with a root mean square of 3.11.", "The resistivity times λ is 16.2 × 10⁻¹⁶ Ω m² in the ab plane and 19.7 along c, with a harmonic mean of 17.3."]}, "run_times": {"this_property": ["Our DFT code, r²SCAN single point with band energies (12 atoms, 196 k-points, bands at 30 k-points): 9 s on 4 vCPUs (AMD EPYC).", "Our DFT code, r²SCAN single point with band energies, 8 runs (12 atoms, 196 k-points): from 7 s (bands at 64 k-points) to 61 s (bands at 910 k-points) on 16 vCPUs (AMD EPYC), summing to 3.2 min.", "BoltzTraP2, band interpolation and Boltzmann transport, 5 runs (12 atoms, 11 bands): from 3 s (30 irreducible k-points) to 10 s (910 irreducible k-points) on 4 vCPUs, summing to 29 s.", "Together these used 53 vCPU-minutes."]}}